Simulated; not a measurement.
{"series": "Hyperfine couplings: single H atoms in oxygen vacancies in amorphous InGaZnO₄ of low density (5.53 g/cm³)", "what_changes": "the site", "about": "These values are gathered from the members' own records, and the series may have further members that aren't given here. A pair of members is compared in the methods that have both. The methods disagree on it if two put it in opposite orders, each by more than any stated margin, and it's otherwise too close to tell if one is within that margin. Signs are counted likewise. A percentage is null where the mean size is within the margin. Agreement between methods doesn't show that they're right.", "quantities": [{"quantity": "the standard deviation of the whole ESR pattern at charge 0 (with one electron trapped on metals), in mT", "methods_and_checks": ["Plane-wave PAW DFT in VASP 6.6.1, with the potentials In_d, Ga_d_GW, Zn, O and H, at 450 eV, in a periodic amorphous cell of about 72 metal atoms, made self-consistent at the one k-point (¼, ¼, ¼). Each run begins with a rough one in PBEsol, which in a charged cell gives a BRMIX warning, as it starts from neutral atoms. Every run is a single point at a structure that r²SCAN relaxed in our DFT code, in a cell that a learned potential had quenched. A defect's structure is a minimum from a search about one site. It needn't be the lowest there, nor its charge the stable one. The cell has one defect for about 100 O, and a uniform background cancels any charge. Its O are matched to the perfect film's by the least movement, which also names any vacant site, and a distance from the defect is from the nearest of that site and its H. r²SCAN and LAK are meta-GGAs, and HSE06 is a screened hybrid. A hyperfine coupling, as ESR or ENDOR sees it, is between the cell's one unpaired electron and a nucleus, with the atoms at rest, scalar relativity and no spin–orbit coupling. It has an isotropic (Fermi contact) part and a dipolar one, and its principal values include both. The core's polarisation is included for O, and left out for the metals. The nuclear g-factors are 5.586 for ¹H, −0.758 for ¹⁷O, 1.231 for ¹¹⁵In, 1.344 for ⁶⁹Ga and 0.350 for ⁶⁷Zn, from PySCF's table. An atom's spin is that within its own sphere, so the atoms' spins add up to less than one, and H's small sphere holds only about 37% of a neutral H atom's. The spread is the share of the atoms over which the spin lies, by the participation ratio of their spins' sizes. The pattern's standard deviation is that in field of all the ESR lines together, resolved splittings included, from the couplings of all the cell's In, Ga and H, taken as those isotopes, over all directions, at a g of 2 and in a much greater field. It isn't one line's width, and where one nucleus gives most of it, ESR may see separate lines. In, Ga and Zn count as bonded to O within 2.65, 2.35 and 2.5 Å, and to H within 2.45, 2.2 and 2.25, and H to O within 1.3. Such a form is almost never the stable one, and many sites have none. Of about 2,100, 99% lay over the mean of the two neighbouring charges in HSE06, and a neutral H atom by 1.7 to 3.2 eV. In eight small radicals in r²SCAN, each element's largest principal values were on average within 3% of those of PySCF with all electrons. In another, whose spin lies in a p orbital of O, r²SCAN's isotropic part there was 50% too large, and HSE06's 4%. At a Zn with spin in its d shell, the core's term that is left out can exceed the isotropic coupling. In six defects' cells in r²SCAN, four k-points moved the largest isotropic coupling by at most 3%, though in three the gap closed, so a larger cell, which wasn't tried, might not hold the electron so. LAK's and HSE06's values are at r²SCAN's structure, and would differ at their own. No second code has repeated a film. Against the largest principal values at ten nuclei, of interstitial Zn in ZnSe, H in CaF₂, muonium in MgO and the radicals ZnH, GaO and InO, HSE06's median miss was 5%, with eight within 30%, which passes our bars of 15% and three quarters. r²SCAN's was 5%, and LAK's 6%. But the only Ga and In among them, in GaO and InO, were 46 and 68% too small in HSE06, 30 and 44% in r²SCAN, and 10 and 12% in LAK. We found no measured coupling of a vacancy, or in a film."], "members": [{"member": "cell 1, site 110", "note": "Its form lies over another that a wider search found at its site."}, {"member": "cell 1, site 111", "note": "Its form is shallow in r²SCAN, and may ionise in a larger cell.", "r²SCAN": 351.5, "LAK": 345.2, "HSE06": 383.9}, {"member": "cell 1, site 145", "r²SCAN": 565.7, "LAK": 586.9, "HSE06": 588.8}, {"member": "cell 2, site 116", "r²SCAN": 508.6, "LAK": 549.1, "HSE06": 541.1}, {"member": "cell 2, site 166", "note": "Its form lies over another that a wider search found at its site."}, {"member": "cell 2, site 81", "note": "Its form is shallow in r²SCAN, and may ionise in a larger cell.", "r²SCAN": 456.8, "LAK": 465.7, "HSE06": 481.0}, {"member": "cell 3, site 84", "r²SCAN": 461.3, "LAK": 475.7, "HSE06": 497.2}, {"member": "cell 3, site 93", "note": "Its form is shallow in r²SCAN, and may ionise in a larger cell. Its form lies over another that a wider search found at its site.", "r²SCAN": 412.0, "LAK": 422.3, "HSE06": 460.0}, {"member": "cell 3, site 93, from a later search", "note": "Its form is shallow in r²SCAN, and may ionise in a larger cell.", "r²SCAN": 63.0, "LAK": 57.8, "HSE06": 64.0}, {"member": "cell 4, site 114", "note": "Its form is shallow in r²SCAN, and may ionise in a larger cell."}, {"member": "cell 4, site 130"}, {"member": "cell 4, site 86", "note": "Its form is shallow in r²SCAN, and may ionise in a larger cell.", "r²SCAN": 706.9, "LAK": 760.1, "HSE06": 787.2}, {"member": "cell 5, site 152", "note": "Its form lies over another that a wider search found at its site."}, {"note": "Its form is shallow in r²SCAN, and may ionise in a larger cell.", "r²SCAN": 882.0, "LAK": 934.0, "HSE06": 916.3}, {"member": "cell 5, site 166", "note": "Its form is shallow in r²SCAN, and may ionise in a larger cell. Its form relaxes to another structure in HSE06.", "r²SCAN": 66.3, "LAK": 64.4, "HSE06": 68.2}, {"member": "cell 5, site 99", "note": "Its form is shallow in r²SCAN, and may ionise in a larger cell.", "r²SCAN": 477.3, "LAK": 510.8, "HSE06": 549.7}, {"member": "cell 6, site 106", "r²SCAN": 314.2, "LAK": 298.9, "HSE06": 326.2}, {"member": "cell 6, site 156", "note": "Its form is shallow in r²SCAN, and may ionise in a larger cell.", "r²SCAN": 259.8, "LAK": 256.5, "HSE06": 282.9}, {"member": "cell 6, site 164", "note": "Its form is shallow in r²SCAN, and may ionise in a larger cell.", "r²SCAN": 674.3, "LAK": 712.0, "HSE06": 706.2}, {"member": "cell 7, site 136", "note": "Its form is shallow in r²SCAN, and may ionise in a larger cell. Its form lies over another that a wider search found at its site.", "r²SCAN": 573.1, "LAK": 589.6, "HSE06": 626.9}, {"member": "cell 7, site 147", "note": "Its form is shallow in r²SCAN, and may ionise in a larger cell. Its form relaxes to another structure in HSE06.", "r²SCAN": 95.5, "LAK": 101.7, "HSE06": 100.6}, {"member": "cell 8, site 127", "note": "Its form lies over another that a wider search found at its site.", "r²SCAN": 287.7, "LAK": 281.5, "HSE06": 302.3}, {"note": "Its form lies over another that a wider search found at its site."}, {"member": "cell 8, site 85", "note": "Its form is shallow in r²SCAN, and may ionise in a larger cell. Its form relaxes to another structure in HSE06.", "r²SCAN": 372.8, "LAK": 356.1, "HSE06": 389.4}, {"member": "cell 8, site 88", "r²SCAN": 55.9, "LAK": 57.4, "HSE06": 58.0}]}, {"quantity": "⁶⁹Ga's isotropic coupling at the metal with the most spin at charge 0 (with one electron trapped on metals), in MHz", "methods_and_checks": ["Plane-wave PAW DFT in VASP 6.6.1, with the potentials In_d, Ga_d_GW, Zn, O and H, at 450 eV, in a periodic amorphous cell of about 72 metal atoms, made self-consistent at the one k-point (¼, ¼, ¼). Each run begins with a rough one in PBEsol, which in a charged cell gives a BRMIX warning, as it starts from neutral atoms. Every run is a single point at a structure that r²SCAN relaxed in our DFT code, in a cell that a learned potential had quenched. A defect's structure is a minimum from a search about one site. It needn't be the lowest there, nor its charge the stable one. The cell has one defect for about 100 O, and a uniform background cancels any charge. Its O are matched to the perfect film's by the least movement, which also names any vacant site, and a distance from the defect is from the nearest of that site and its H. r²SCAN and LAK are meta-GGAs, and HSE06 is a screened hybrid. A hyperfine coupling, as ESR or ENDOR sees it, is between the cell's one unpaired electron and a nucleus, with the atoms at rest, scalar relativity and no spin–orbit coupling. It has an isotropic (Fermi contact) part and a dipolar one, and its principal values include both. The core's polarisation is included for O, and left out for the metals. The nuclear g-factors are 5.586 for ¹H, −0.758 for ¹⁷O, 1.231 for ¹¹⁵In, 1.344 for ⁶⁹Ga and 0.350 for ⁶⁷Zn, from PySCF's table. An atom's spin is that within its own sphere, so the atoms' spins add up to less than one, and H's small sphere holds only about 37% of a neutral H atom's. The spread is the share of the atoms over which the spin lies, by the participation ratio of their spins' sizes. The pattern's standard deviation is that in field of all the ESR lines together, resolved splittings included, from the couplings of all the cell's In, Ga and H, taken as those isotopes, over all directions, at a g of 2 and in a much greater field. It isn't one line's width, and where one nucleus gives most of it, ESR may see separate lines. In, Ga and Zn count as bonded to O within 2.65, 2.35 and 2.5 Å, and to H within 2.45, 2.2 and 2.25, and H to O within 1.3. Such a form is almost never the stable one, and many sites have none. Of about 2,100, 99% lay over the mean of the two neighbouring charges in HSE06, and a neutral H atom by 1.7 to 3.2 eV. In eight small radicals in r²SCAN, each element's largest principal values were on average within 3% of those of PySCF with all electrons. In another, whose spin lies in a p orbital of O, r²SCAN's isotropic part there was 50% too large, and HSE06's 4%. At a Zn with spin in its d shell, the core's term that is left out can exceed the isotropic coupling. In six defects' cells in r²SCAN, four k-points moved the largest isotropic coupling by at most 3%, though in three the gap closed, so a larger cell, which wasn't tried, might not hold the electron so. LAK's and HSE06's values are at r²SCAN's structure, and would differ at their own. No second code has repeated a film. Against the largest principal values at ten nuclei, of interstitial Zn in ZnSe, H in CaF₂, muonium in MgO and the radicals ZnH, GaO and InO, HSE06's median miss was 5%, with eight within 30%, which passes our bars of 15% and three quarters. r²SCAN's was 5%, and LAK's 6%. But the only Ga and In among them, in GaO and InO, were 46 and 68% too small in HSE06, 30 and 44% in r²SCAN, and 10 and 12% in LAK. We found no measured coupling of a vacancy, or in a film."], "members": [{"note": "Its form lies over another that a wider search found at its site."}, {"note": "Its form is shallow in r²SCAN, and may ionise in a larger cell. Its form relaxes to another structure in HSE06.", "r²SCAN": 1396.0, "LAK": 1439.0, "HSE06": 1492.0}, {"member": "cell 7, site 147, Ga 24 (3 O)", "note": "Its form is shallow in r²SCAN, and may ionise in a larger cell. Its form relaxes to another structure in HSE06.", "r²SCAN": 2378.0, "LAK": 2540.0, "HSE06": 2512.0}, {"member": "cell 8, site 88, Ga 44 (3 O)", "r²SCAN": 1327.0, "LAK": 1374.0, "HSE06": 1380.0}]}, {"quantity": "¹H's isotropic coupling at an H that isn't a hydroxyl's at charge 0 (with one electron trapped on metals), in MHz", "methods_and_checks": ["Plane-wave PAW DFT in VASP 6.6.1, with the potentials In_d, Ga_d_GW, Zn, O and H, at 450 eV, in a periodic amorphous cell of about 72 metal atoms, made self-consistent at the one k-point (¼, ¼, ¼). Each run begins with a rough one in PBEsol, which in a charged cell gives a BRMIX warning, as it starts from neutral atoms. Every run is a single point at a structure that r²SCAN relaxed in our DFT code, in a cell that a learned potential had quenched. A defect's structure is a minimum from a search about one site. It needn't be the lowest there, nor its charge the stable one. The cell has one defect for about 100 O, and a uniform background cancels any charge. Its O are matched to the perfect film's by the least movement, which also names any vacant site, and a distance from the defect is from the nearest of that site and its H. r²SCAN and LAK are meta-GGAs, and HSE06 is a screened hybrid. A hyperfine coupling, as ESR or ENDOR sees it, is between the cell's one unpaired electron and a nucleus, with the atoms at rest, scalar relativity and no spin–orbit coupling. It has an isotropic (Fermi contact) part and a dipolar one, and its principal values include both. The core's polarisation is included for O, and left out for the metals. The nuclear g-factors are 5.586 for ¹H, −0.758 for ¹⁷O, 1.231 for ¹¹⁵In, 1.344 for ⁶⁹Ga and 0.350 for ⁶⁷Zn, from PySCF's table. An atom's spin is that within its own sphere, so the atoms' spins add up to less than one, and H's small sphere holds only about 37% of a neutral H atom's. The spread is the share of the atoms over which the spin lies, by the participation ratio of their spins' sizes. The pattern's standard deviation is that in field of all the ESR lines together, resolved splittings included, from the couplings of all the cell's In, Ga and H, taken as those isotopes, over all directions, at a g of 2 and in a much greater field. It isn't one line's width, and where one nucleus gives most of it, ESR may see separate lines. In, Ga and Zn count as bonded to O within 2.65, 2.35 and 2.5 Å, and to H within 2.45, 2.2 and 2.25, and H to O within 1.3. Such a form is almost never the stable one, and many sites have none. Of about 2,100, 99% lay over the mean of the two neighbouring charges in HSE06, and a neutral H atom by 1.7 to 3.2 eV. In eight small radicals in r²SCAN, each element's largest principal values were on average within 3% of those of PySCF with all electrons. In another, whose spin lies in a p orbital of O, r²SCAN's isotropic part there was 50% too large, and HSE06's 4%. At a Zn with spin in its d shell, the core's term that is left out can exceed the isotropic coupling. In six defects' cells in r²SCAN, four k-points moved the largest isotropic coupling by at most 3%, though in three the gap closed, so a larger cell, which wasn't tried, might not hold the electron so. LAK's and HSE06's values are at r²SCAN's structure, and would differ at their own. No second code has repeated a film. Against the largest principal values at ten nuclei, of interstitial Zn in ZnSe, H in CaF₂, muonium in MgO and the radicals ZnH, GaO and InO, HSE06's median miss was 5%, with eight within 30%, which passes our bars of 15% and three quarters. r²SCAN's was 5%, and LAK's 6%. But the only Ga and In among them, in GaO and InO, were 46 and 68% too small in HSE06, 30 and 44% in r²SCAN, and 10 and 12% in LAK. We found no measured coupling of a vacancy, or in a film."], "members": [{"note": "Its form lies over another that a wider search found at its site."}, {"note": "Its form is shallow in r²SCAN, and may ionise in a larger cell.", "r²SCAN": 55.0, "LAK": 54.0, "HSE06": 50.0}, {"LAK": 21.0, "HSE06": 19.0}, {"r²SCAN": 205.0, "LAK": 196.0, "HSE06": 190.0}, {"note": "Its form lies over another that a wider search found at its site.", "r²SCAN": 8.0, "LAK": 7.0, "HSE06": 6.0}, {"note": "Its form is shallow in r²SCAN, and may ionise in a larger cell.", "r²SCAN": 177.0, "HSE06": 155.0}, {"LAK": 24.0, "HSE06": 21.0}, {"note": "Its form is shallow in r²SCAN, and may ionise in a larger cell. Its form lies over another that a wider search found at its site.", "LAK": 102.0}, {"note": "Its form is shallow in r²SCAN, and may ionise in a larger cell.", "r²SCAN": 148.0, "LAK": 125.0, "HSE06": 128.0}, {"note": "Its form is shallow in r²SCAN, and may ionise in a larger cell."}, {"note": "Its form is shallow in r²SCAN, and may ionise in a larger cell.", "r²SCAN": 22.0, "HSE06": 19.0}, {"note": "Its form lies over another that a wider search found at its site."}, {"note": "Its form is shallow in r²SCAN, and may ionise in a larger cell.", "r²SCAN": 41.0, "LAK": 39.0, "HSE06": 34.0}, {"note": "Its form is shallow in r²SCAN, and may ionise in a larger cell. Its form relaxes to another structure in HSE06.", "r²SCAN": 24.0, "LAK": 24.0, "HSE06": 19.0}, {"note": "Its form is shallow in r²SCAN, and may ionise in a larger cell.", "r²SCAN": 15.0, "HSE06": 12.0}, {"r²SCAN": 89.0, "LAK": 84.0, "HSE06": 82.0}, {"note": "Its form is shallow in r²SCAN, and may ionise in a larger cell.", "r²SCAN": 71.0, "LAK": 61.0, "HSE06": 57.0}, {"note": "Its form is shallow in r²SCAN, and may ionise in a larger cell.", "r²SCAN": 33.0, "LAK": 33.0, "HSE06": 27.0}, {"note": "Its form is shallow in r²SCAN, and may ionise in a larger cell. Its form lies over another that a wider search found at its site.", "r²SCAN": 32.0, "LAK": 32.0, "HSE06": 24.0}, {"note": "Its form is shallow in r²SCAN, and may ionise in a larger cell. Its form relaxes to another structure in HSE06.", "r²SCAN": 220.0, "LAK": 210.0, "HSE06": 199.0}, {"note": "Its form lies over another that a wider search found at its site.", "r²SCAN": 70.0, "LAK": 63.0, "HSE06": 65.0}, {"note": "Its form lies over another that a wider search found at its site.", "LAK": 21.0, "HSE06": 19.0}, {"note": "Its form is shallow in r²SCAN, and may ionise in a larger cell. Its form relaxes to another structure in HSE06.", "r²SCAN": 71.0, "LAK": 66.0, "HSE06": 58.0}, {"r²SCAN": 5.0, "LAK": 4.0, "HSE06": 4.0}]}, {"quantity": "¹¹⁵In's isotropic coupling at the metal with the most spin at charge 0 (with one electron trapped on metals), in MHz", "methods_and_checks": ["Plane-wave PAW DFT in VASP 6.6.1, with the potentials In_d, Ga_d_GW, Zn, O and H, at 450 eV, in a periodic amorphous cell of about 72 metal atoms, made self-consistent at the one k-point (¼, ¼, ¼). Each run begins with a rough one in PBEsol, which in a charged cell gives a BRMIX warning, as it starts from neutral atoms. Every run is a single point at a structure that r²SCAN relaxed in our DFT code, in a cell that a learned potential had quenched. A defect's structure is a minimum from a search about one site. It needn't be the lowest there, nor its charge the stable one. The cell has one defect for about 100 O, and a uniform background cancels any charge. Its O are matched to the perfect film's by the least movement, which also names any vacant site, and a distance from the defect is from the nearest of that site and its H. r²SCAN and LAK are meta-GGAs, and HSE06 is a screened hybrid. A hyperfine coupling, as ESR or ENDOR sees it, is between the cell's one unpaired electron and a nucleus, with the atoms at rest, scalar relativity and no spin–orbit coupling. It has an isotropic (Fermi contact) part and a dipolar one, and its principal values include both. The core's polarisation is included for O, and left out for the metals. The nuclear g-factors are 5.586 for ¹H, −0.758 for ¹⁷O, 1.231 for ¹¹⁵In, 1.344 for ⁶⁹Ga and 0.350 for ⁶⁷Zn, from PySCF's table. An atom's spin is that within its own sphere, so the atoms' spins add up to less than one, and H's small sphere holds only about 37% of a neutral H atom's. The spread is the share of the atoms over which the spin lies, by the participation ratio of their spins' sizes. The pattern's standard deviation is that in field of all the ESR lines together, resolved splittings included, from the couplings of all the cell's In, Ga and H, taken as those isotopes, over all directions, at a g of 2 and in a much greater field. It isn't one line's width, and where one nucleus gives most of it, ESR may see separate lines. In, Ga and Zn count as bonded to O within 2.65, 2.35 and 2.5 Å, and to H within 2.45, 2.2 and 2.25, and H to O within 1.3. Such a form is almost never the stable one, and many sites have none. Of about 2,100, 99% lay over the mean of the two neighbouring charges in HSE06, and a neutral H atom by 1.7 to 3.2 eV. In eight small radicals in r²SCAN, each element's largest principal values were on average within 3% of those of PySCF with all electrons. In another, whose spin lies in a p orbital of O, r²SCAN's isotropic part there was 50% too large, and HSE06's 4%. At a Zn with spin in its d shell, the core's term that is left out can exceed the isotropic coupling. In six defects' cells in r²SCAN, four k-points moved the largest isotropic coupling by at most 3%, though in three the gap closed, so a larger cell, which wasn't tried, might not hold the electron so. LAK's and HSE06's values are at r²SCAN's structure, and would differ at their own. No second code has repeated a film. Against the largest principal values at ten nuclei, of interstitial Zn in ZnSe, H in CaF₂, muonium in MgO and the radicals ZnH, GaO and InO, HSE06's median miss was 5%, with eight within 30%, which passes our bars of 15% and three quarters. r²SCAN's was 5%, and LAK's 6%. But the only Ga and In among them, in GaO and InO, were 46 and 68% too small in HSE06, 30 and 44% in r²SCAN, and 10 and 12% in LAK. We found no measured coupling of a vacancy, or in a film."], "members": [{"member": "cell 1, site 111, In 12 (4 O and 1 H)", "note": "Its form is shallow in r²SCAN, and may ionise in a larger cell.", "r²SCAN": 3419.0, "LAK": 3359.0, "HSE06": 3737.0}, {"member": "cell 1, site 145, In 3 (3 O)", "r²SCAN": 5511.0, "LAK": 5717.0, "HSE06": 5735.0}, {"member": "cell 2, site 116, In 19 (3 O)", "r²SCAN": 4945.0, "LAK": 5342.0, "HSE06": 5264.0}, {"note": "Its form lies over another that a wider search found at its site.", "r²SCAN": 3813.0, "LAK": 3849.0, "HSE06": 4199.0}, {"member": "cell 2, site 81, In 6 (4 O)", "note": "Its form is shallow in r²SCAN, and may ionise in a larger cell.", "r²SCAN": 4449.0, "LAK": 4535.0, "HSE06": 4684.0}, {"member": "cell 3, site 84, In 13 (3 O)", "r²SCAN": 4494.0, "LAK": 4634.0, "HSE06": 4843.0}, {"member": "cell 3, site 93, In 20 (5 O)", "note": "Its form is shallow in r²SCAN, and may ionise in a larger cell. Its form lies over another that a wider search found at its site.", "r²SCAN": 3997.0, "LAK": 4105.0, "HSE06": 4472.0}, {"note": "Its form is shallow in r²SCAN, and may ionise in a larger cell."}, {"r²SCAN": 4265.0, "LAK": 4390.0, "HSE06": 4448.0}, {"member": "cell 4, site 86, In 16 (4 O and 1 H)", "note": "Its form is shallow in r²SCAN, and may ionise in a larger cell.", "r²SCAN": 6878.0, "LAK": 7401.0, "HSE06": 7664.0}, {"note": "Its form lies over another that a wider search found at its site.", "r²SCAN": 4706.0, "LAK": 4827.0, "HSE06": 4894.0}, {"note": "Its form is shallow in r²SCAN, and may ionise in a larger cell.", "r²SCAN": 8593.0, "LAK": 9100.0, "HSE06": 8928.0}, {"member": "cell 5, site 99, In 20 (4 O)", "note": "Its form is shallow in r²SCAN, and may ionise in a larger cell.", "r²SCAN": 4630.0, "LAK": 4965.0, "HSE06": 5343.0}, {"member": "cell 6, site 106, In 2 (4 O and 1 H)", "r²SCAN": 2484.0, "LAK": 2350.0, "HSE06": 2587.0}, {"member": "cell 6, site 156, In 23 (4 O)", "note": "Its form is shallow in r²SCAN, and may ionise in a larger cell.", "r²SCAN": 2523.0, "LAK": 2492.0, "HSE06": 2750.0}, {"member": "cell 6, site 164, In 7 (3 O)", "note": "Its form is shallow in r²SCAN, and may ionise in a larger cell.", "r²SCAN": 6566.0, "LAK": 6935.0, "HSE06": 6878.0}, {"note": "Its form is shallow in r²SCAN, and may ionise in a larger cell. Its form lies over another that a wider search found at its site.", "r²SCAN": 5581.0, "LAK": 5743.0, "HSE06": 6107.0}, {"r²SCAN": 6338.0, "LAK": 6772.0, "HSE06": 6658.0}, {"note": "Its form lies over another that a wider search found at its site.", "r²SCAN": 2727.0, "LAK": 2664.0, "HSE06": 2871.0}, {"note": "Its form lies over another that a wider search found at its site.", "r²SCAN": 6377.0, "LAK": 6496.0, "HSE06": 6664.0}, {"member": "cell 8, site 85, In 21 (5 O)", "note": "Its form is shallow in r²SCAN, and may ionise in a larger cell. Its form relaxes to another structure in HSE06.", "r²SCAN": 3338.0, "LAK": 3197.0, "HSE06": 3503.0}]}]}